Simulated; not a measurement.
{"series": "recombinative desorption, as the site changes (reaction: Cl* + H* → HCl(g); crystal: InSb; face: (110); cover of the other sites: none)", "what_changes": "the site", "about": "These values are gathered from the members' own records, and the series may have further members that aren't given here. A pair of members is compared in the methods that have both. The methods disagree on it if two put it in opposite orders, each by more than any stated margin, and it's otherwise too close to tell if one is within that margin. Signs are counted likewise. A percentage is null where the mean size is within the margin. Agreement between methods doesn't show that they're right.", "quantities": [{"quantity": "the barrier from the lowest earlier minimum on the surface to the saddle, in eV", "methods_and_checks": ["Plane-wave PAW DFT on slabs in the DFT code, with no zero-point terms. A learned potential proposed the structures, r²SCAN+rVV10 converged them, and any other method is a single point on those. This sort of step missed our check against measurements. Against 6 measured barriers to the desorption of H₂ from Si, Ge and diamond, and of HCl and HBr from Ge, with zero-point terms added and the lowest of our mechanisms for each, r²SCAN+rVV10 was off by 0.33 eV on average (15% of their mean size), and too high in 4. On the same structures the error was 0.34 eV (15%) in HSE06-D3(BJ), 0.43 eV (19%) in rev-vdW-DF2, 0.49 eV (21%) in RPBE. Of 8 differences over 0.3 eV between those cases, r²SCAN+rVV10 had the right sign in 8, and was off by 0.63 eV (39%) on average. Most of the references rest on desorption peaks with an assumed prefactor, and are uncertain by about 15%. The largest misses, on diamond, are each for one mechanism. RPBE has no dispersion term, so can put a state that dispersion binds, as it does a large adsorbed molecule, far too high. The methods' agreement is therefore also counted without it."], "members": [{"member": "at two bonded surface atoms (In–Cl and Sb–H)", "r²SCAN+rVV10": 1.11, "HSE06-D3(BJ)": 1.22, "rev-vdW-DF2": 0.98, "RPBE": 0.98, "ωB97M-V": 1.47}, {"member": "at two top atoms that face each other across a trough (In–Cl and Sb–H)", "r²SCAN+rVV10": 0.42, "HSE06-D3(BJ)": 0.47, "rev-vdW-DF2": 0.37, "RPBE": 0.41, "ωB97M-V": 0.71}], "agreement": {"margin": 0.03, "all methods but RPBE": {"on_each_member's_sign": {"agree": 2, "disagree": 0}, "on_each_pair's_order": {"agree": 1, "disagree": 0}}, "all methods": {"on_each_member's_sign": {"agree": 2, "disagree": 0}, "on_each_pair's_order": {"agree": 1, "disagree": 0}}, "HSE06-D3(BJ) against r²SCAN+rVV10": {"on_each_member's_sign": {"agree": 2, "disagree": 0}, "on_each_pair's_order": {"agree": 1, "disagree": 0}, "mean_difference": 0.08, "mean_absolute_difference_as_percent_of_the_mean_size": 10.5, "mean_absolute_difference_in_changes_between_members_as_percent_of_their_mean_size": 8.7}, "rev-vdW-DF2 against r²SCAN+rVV10": {"on_each_member's_sign": {"agree": 2, "disagree": 0}, "on_each_pair's_order": {"agree": 1, "disagree": 0}, "mean_difference": -0.09, "mean_absolute_difference_as_percent_of_the_mean_size": 11.8, "mean_absolute_difference_in_changes_between_members_as_percent_of_their_mean_size": 11.6}, "ωB97M-V against r²SCAN+rVV10": {"on_each_member's_sign": {"agree": 2, "disagree": 0}, "on_each_pair's_order": {"agree": 1, "disagree": 0}, "mean_difference": 0.325, "mean_absolute_difference_as_percent_of_the_mean_size": 42.5, "mean_absolute_difference_in_changes_between_members_as_percent_of_their_mean_size": 10.1}, "RPBE against r²SCAN+rVV10": {"on_each_member's_sign": {"agree": 2, "disagree": 0}, "on_each_pair's_order": {"agree": 1, "disagree": 0}, "mean_difference": -0.07, "mean_absolute_difference_as_percent_of_the_mean_size": 9.2, "mean_absolute_difference_in_changes_between_members_as_percent_of_their_mean_size": 17.4}}}, {"quantity": "the largest rise on the whole way from the reactants to the products, any desorption included, in eV", "methods_and_checks": ["Plane-wave PAW DFT on slabs in the DFT code, with no zero-point terms. A learned potential proposed the structures, r²SCAN+rVV10 converged them, and any other method is a single point on those. This sort of step missed our check against measurements. Against 6 measured barriers to the desorption of H₂ from Si, Ge and diamond, and of HCl and HBr from Ge, with zero-point terms added and the lowest of our mechanisms for each, r²SCAN+rVV10 was off by 0.33 eV on average (15% of their mean size), and too high in 4. On the same structures the error was 0.34 eV (15%) in HSE06-D3(BJ), 0.43 eV (19%) in rev-vdW-DF2, 0.49 eV (21%) in RPBE. Of 8 differences over 0.3 eV between those cases, r²SCAN+rVV10 had the right sign in 8, and was off by 0.63 eV (39%) on average. Most of the references rest on desorption peaks with an assumed prefactor, and are uncertain by about 15%. The largest misses, on diamond, are each for one mechanism. RPBE has no dispersion term, so can put a state that dispersion binds, as it does a large adsorbed molecule, far too high. The methods' agreement is therefore also counted without it."], "members": [{"member": "at two bonded surface atoms (In–Cl and Sb–H)", "r²SCAN+rVV10": 1.11, "HSE06-D3(BJ)": 1.22, "rev-vdW-DF2": 0.98, "RPBE": 0.98, "ωB97M-V": 1.47}, {"member": "at two top atoms that face each other across a trough (In–Cl and Sb–H)", "r²SCAN+rVV10": 0.79, "HSE06-D3(BJ)": 0.8, "rev-vdW-DF2": 0.68, "RPBE": 0.41, "ωB97M-V": 0.8}], "agreement": {"margin": 0.03, "all methods but RPBE": {"on_each_member's_sign": {"agree": 2, "disagree": 0}, "on_each_pair's_order": {"agree": 1, "disagree": 0}}, "all methods": {"on_each_member's_sign": {"agree": 2, "disagree": 0}, "on_each_pair's_order": {"agree": 1, "disagree": 0}}, "HSE06-D3(BJ) against r²SCAN+rVV10": {"on_each_member's_sign": {"agree": 2, "disagree": 0}, "on_each_pair's_order": {"agree": 1, "disagree": 0}, "mean_difference": 0.06, "mean_absolute_difference_as_percent_of_the_mean_size": 6.3, "mean_absolute_difference_in_changes_between_members_as_percent_of_their_mean_size": 31.2}, "rev-vdW-DF2 against r²SCAN+rVV10": {"on_each_member's_sign": {"agree": 2, "disagree": 0}, "on_each_pair's_order": {"agree": 1, "disagree": 0}, "mean_difference": -0.12, "mean_absolute_difference_as_percent_of_the_mean_size": 12.6, "mean_absolute_difference_in_changes_between_members_as_percent_of_their_mean_size": 6.3}, "ωB97M-V against r²SCAN+rVV10": {"on_each_member's_sign": {"agree": 2, "disagree": 0}, "on_each_pair's_order": {"agree": 1, "disagree": 0}, "mean_difference": 0.185, "mean_absolute_difference_as_percent_of_the_mean_size": 19.5, "mean_absolute_difference_in_changes_between_members_as_percent_of_their_mean_size": 109.4}, "RPBE against r²SCAN+rVV10": {"on_each_member's_sign": {"agree": 2, "disagree": 0}, "on_each_pair's_order": {"agree": 1, "disagree": 0}, "mean_difference": -0.255, "mean_absolute_difference_as_percent_of_the_mean_size": 26.8, "mean_absolute_difference_in_changes_between_members_as_percent_of_their_mean_size": 78.1}}}, {"quantity": "the reaction energy, in eV", "methods_and_checks": ["Plane-wave PAW DFT on slabs in the DFT code, with no zero-point terms. A learned potential proposed the structures, r²SCAN+rVV10 converged them, and any other method is a single point on those. This sort of step missed our check against measurements. Against 6 measured barriers to the desorption of H₂ from Si, Ge and diamond, and of HCl and HBr from Ge, with zero-point terms added and the lowest of our mechanisms for each, r²SCAN+rVV10 was off by 0.33 eV on average (15% of their mean size), and too high in 4. On the same structures the error was 0.34 eV (15%) in HSE06-D3(BJ), 0.43 eV (19%) in rev-vdW-DF2, 0.49 eV (21%) in RPBE. Of 8 differences over 0.3 eV between those cases, r²SCAN+rVV10 had the right sign in 8, and was off by 0.63 eV (39%) on average. Most of the references rest on desorption peaks with an assumed prefactor, and are uncertain by about 15%. The largest misses, on diamond, are each for one mechanism. RPBE has no dispersion term, so can put a state that dispersion binds, as it does a large adsorbed molecule, far too high. The methods' agreement is therefore also counted without it."], "members": [{"member": "at two bonded surface atoms (In–Cl and Sb–H)", "r²SCAN+rVV10": 0.99, "HSE06-D3(BJ)": 1.03, "rev-vdW-DF2": 0.84, "RPBE": 0.51, "ωB97M-V": 1.05}, {"member": "at two top atoms that face each other across a trough (In–Cl and Sb–H)", "r²SCAN+rVV10": 0.79, "HSE06-D3(BJ)": 0.8, "rev-vdW-DF2": 0.68, "RPBE": 0.34, "ωB97M-V": 0.8}], "agreement": {"margin": 0.03, "all methods but RPBE": {"on_each_member's_sign": {"agree": 2, "disagree": 0}, "on_each_pair's_order": {"agree": 1, "disagree": 0}}, "all methods": {"on_each_member's_sign": {"agree": 2, "disagree": 0}, "on_each_pair's_order": {"agree": 1, "disagree": 0}}, "HSE06-D3(BJ) against r²SCAN+rVV10": {"on_each_member's_sign": {"agree": 2, "disagree": 0}, "on_each_pair's_order": {"agree": 1, "disagree": 0}, "mean_difference": 0.025, "mean_absolute_difference_as_percent_of_the_mean_size": 2.8, "mean_absolute_difference_in_changes_between_members_as_percent_of_their_mean_size": 15.0}, "rev-vdW-DF2 against r²SCAN+rVV10": {"on_each_member's_sign": {"agree": 2, "disagree": 0}, "on_each_pair's_order": {"agree": 1, "disagree": 0}, "mean_difference": -0.13, "mean_absolute_difference_as_percent_of_the_mean_size": 14.6, "mean_absolute_difference_in_changes_between_members_as_percent_of_their_mean_size": 20.0}, "ωB97M-V against r²SCAN+rVV10": {"on_each_member's_sign": {"agree": 2, "disagree": 0}, "on_each_pair's_order": {"agree": 1, "disagree": 0}, "mean_difference": 0.035, "mean_absolute_difference_as_percent_of_the_mean_size": 3.9, "mean_absolute_difference_in_changes_between_members_as_percent_of_their_mean_size": 25.0}, "RPBE against r²SCAN+rVV10": {"on_each_member's_sign": {"agree": 2, "disagree": 0}, "on_each_pair's_order": {"agree": 1, "disagree": 0}, "mean_difference": -0.465, "mean_absolute_difference_as_percent_of_the_mean_size": 52.2, "mean_absolute_difference_in_changes_between_members_as_percent_of_their_mean_size": 15.0}}}]}